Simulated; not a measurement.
{"formula": "LaOsRhB2", "space_group": "F222", "property": "Bader charges", "method": {"name": "r²SCAN, with Bader's analysis of the density", "program": "our DFT code", "known_error": "In our tests on over 100 crystals, our DFT code's and VASP's mean charges of an element differed by 0.01 e in the median, and by about 0.3 e at most, in perchlorates, where our DFT code's match a calculation with all the electrons."}, "notes": ["A Bader charge is not an oxidation state: in a salt it's usually smaller, and in an alloy it also counts how the atoms share the space.", "Our own script averages the atoms' charges, and gives any maximum of the density on a bond between two like atoms of a non-metal or metalloid to those atoms.", "Electrons between the atoms, as in an electride, count as an atom's unless the density has a maximum there.", "The values leave out spin–orbit coupling."], "structure": {"cell": {"a": 6.344, "b": 9.274, "c": 10.413}, "sites": [["La", "4a", 0, 0, 0], ["La", "4c", 0.25, 0.25, 0.25], ["Os", "8g", 0, 0, 0.3647], ["Rh", "8h", 0.25, 0.25, 0.617], ["B", "8f", 0, 0.3307, 0], ["B", "8i", 0.25, 0.5643, 0.25]], "relaxed_in": "r²SCAN", "starting_structure": "a calculated one from the Open Quantum Materials Database"}, "values": {"mean_charges_e": {"La": 1.64, "Os": -0.66, "Rh": -0.55, "B": -0.22}, "mean_basin_volumes_Å3": {"La": 20.4, "Os": 19.2, "Rh": 17.8, "B": 9.5}}, "ground_state": {"method": "r²SCAN", "program": "our DFT code", "energy_above_hull_meV_per_atom": 0, "magnetic_order": "none"}, "run_times": {"this_property": ["Our DFT code, r²SCAN single point with Bader charges (10 atoms, 576 k-points): 92 s on 4 vCPUs (Intel Xeon)."]}}